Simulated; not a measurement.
{"formula": "Ba3Zn2In", "space_group": "P4/mmm", "property": "Bader charges", "method": {"name": "r²SCAN, with Bader's analysis of the density", "program": "our DFT code", "known_error": "In our tests on over 100 crystals, our DFT code's and VASP's mean charges of an element differed by 0.01 e in the median, and by about 0.3 e at most, in perchlorates, where our DFT code's match a calculation with all the electrons."}, "notes": ["A Bader charge is not an oxidation state: in a salt it's usually smaller, and in an alloy it also counts how the atoms share the space.", "Our own script averages the atoms' charges, and gives any maximum of the density on a bond between two like atoms of a non-metal or metalloid to those atoms.", "Electrons between the atoms, as in an electride, count as an atom's unless the density has a maximum there."], "structure": {"cell": {"a": 4.139, "c": 12.447}, "sites": [["Ba", "1a", 0, 0, 0], ["Ba", "2g", 0, 0, 0.3249], ["Zn", "2h", 0.5, 0.5, 0.1634], ["In", "1d", 0.5, 0.5, 0.5]], "relaxed_in": "r²SCAN", "starting_structure": "a calculated one from the Alexandria database"}, "values": {"mean_charges_e": {"Ba": 1.06, "Zn": -1.03, "In": -1.14}, "mean_basin_volumes_Å3": {"Ba": 31.4, "Zn": 37.2, "In": 44.5}}, "ground_state": {"method": "r²SCAN", "program": "our DFT code", "energy_above_hull_meV_per_atom": 56, "magnetic_order": "none"}, "run_times": {"this_property": ["Our DFT code, r²SCAN single point with Bader charges (6 atoms, 432 k-points): 13 s on 4 vCPUs (AMD EPYC)."]}}